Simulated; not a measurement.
{"formula": "VCrMnSi", "space_group": "F-43m", "property": "optical response and colour of a metal", "method": {"name": "r²SCAN", "program": "dft", "known_error": "In our tests on 21 metals, its reflectance near 633 nm missed the measured one by 4 percentage points in the median, but by 19 to 28 in copper, TiN and AuAl₂, and in an earlier test by 38 in VN."}, "notes": ["The spectrum is that of independent particles, without local fields or spin–orbit coupling. The free electrons' damping isn't calculated, but taken as 0.1 eV. The transitions between bands are smeared by 0.1 eV, and their lifetimes, which would smooth peaks and dips, are left out.", "A reflectance is a flat surface's at normal incidence, and the colour is that of its mirror reflection in daylight. They and ε are means over polarisations. The film is free-standing and has that mean ε, and the sunlight is AM1.5G. The sphere is far smaller than the wavelength, and a value for a range is a mean over photon energy.", "These are the figures of the magnetic order that is given, and can change much with that order. The plasma energy and colour can be far off if the moments are false.", "The lowest plasmon is taken as the first energy at which ε₁ rises through zero with an ε₂ under 2, or under 5 if that zero is sharp. The strongest peak of energy loss can lie far higher. Over 8 eV ε₁ often grazes zero, so the plasmon can be many eV wide, and another zero could have counted. Its energy hasn't been tested against measurement.", "The remaining notes are on the crystal's structure and ground state.", "r²SCAN puts the magnetic metals Cr, Fe and Co too low in energy beside many of their compounds, so one that has been made can seem unstable, most of all where that element is among its competing phases.", "r²SCAN can give a metal moments that are too large, or that the real one lacks, and can choose the wrong order."], "values": {"unscreened_plasma_energy_of_free_electrons_eV": 3.02, "lowest_plasmon_eV": 21.31, "interband_onset_eV": null, "reflectance_percent": {"450 nm": 57, "550 nm": 53, "633 nm": 52, "650 nm": 51}, "permittivity_at_633_nm": {"ε1": 22, "ε2": 23}, "interband_ε2": {"0.5 eV": 10, "0.75 eV": 16, "1 eV": 12, "1.25 eV": 12, "1.5 eV": 17, "2 eV": 23, "3 eV": 29, "5 eV": 11}, "colour_CIELAB": {"L*": 78, "a*": 0, "b*": -3, "C*": 3}, "sunlight_absorbed_by_an_opaque_piece_percent": 49, "daylight_through_a_10_nm_film_percent": 15, "absorption_of_a_small_sphere_in_water_um2_per_um3": {"400 to 700 nm": 6.4, "700 to 1350 nm": 2.4}, "mean_interband_ε2_from_800_to_2500_nm": 13}, "structure": {"cell": {"a": 5.728}, "sites": [["V", "4a", 0, 0, 0], ["Cr", "4c", 0.25, 0.25, 0.25], ["Mn", "4d", 0.75, 0.75, 0.75], ["Si", "4b", 0.5, 0.5, 0.5]], "relaxed_in": "r²SCAN", "starting_structure": "a calculated one from the Open Quantum Materials Database"}, "ground_state": {"method": "r²SCAN", "program": "dft", "energy_above_hull_meV_per_atom": 16, "magnetic_order": "ferrimagnetic"}, "notes_on_the_results": {"notes": ["The mean ε₁ first rises through zero at 0.56 eV, but with an ε₂ of 15 that is too damped to count as a plasmon. The lowest zero that is sharp, or has little loss, is the plasmon at 21.31 eV.", "Up to 8 eV, the mean ε₂ of the transitions between bands has local peaks of 18 at 0.8 eV and 34 at 2.8 eV. It is already over 1 at 0.3 eV, the lowest energy that is looked at, so no onset is given. A clear window, in which it stays under 1 just above the plasmon, is looked for only where the plasmon lies under 5 eV.", "Between 0.5 and 5 eV, a small sphere of it in water absorbs with its most prominent peak at 0.56 eV, where its cross-section for each volume is 3.8 μm² per μm³ and ε is −0.02 + 15i. By 5 eV that cross-section has risen further, to 48. The sphere's plasmon needs ε₁ near −3.5 and a small ε₂."]}, "run_times": {"this_property": ["r²SCAN single point with independent-particle optics (4 atoms, 16×16×16 k-mesh, 55 bands, k·p interpolation between the k-points, spin-polarised): 2.0 min on 4 vCPUs (Intel Xeon)."]}}